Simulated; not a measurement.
{"formula": "CsTbTe4", "space_group": "P4/nbm", "property": "band gap", "method": {"name": "HSE06, without phonons or spin–orbit coupling, but for the values that name the coupling", "program": "our DFT code", "known_error": "In our tests on six semiconductors with 4f electrons in the core, HSE06's gap was narrower than the measured one, mostly an edge of absorption, by 0.35 eV on average and by up to 0.6."}, "notes": ["HSE06's band edges were sought on its k-mesh, at points where the ground state's bands lie at or near their edges, and where its own levels pointed to a narrower gap. So a place that symmetry doesn't fix is usually taken from those bands, and is only rough.", "Real 4f levels can lie within the gap, and absorb light below it.", "Coordinates of k are in the reciprocal axes of the conventional cell.", "The remaining notes are on the crystal's structure and ground state.", "Tb is calculated as trivalent, with its 4f electrons held in the core, so their moment and levels are left out. Its PAW file is pslibrary's, regenerated with an added f projector that was set by agreement with VASP.", "The ground state's values with spin–orbit coupling are our DFT code's without it, plus the changes that VASP finds in r²SCAN, since our DFT code can't add it with our PAW files that hold 4f electrons in the core."], "structure": {"origin_choice": 2, "cell": {"a": 6.857, "c": 9.4}, "sites": [["Cs", "2a", 0.25, 0.25, 0], ["Tb", "2b", 0.25, 0.25, 0.5], ["Te", "8m", 0.1055, 0.8945, 0.3061]], "relaxed_in": "r²SCAN+rVV10", "starting_structure": "a calculated one, made by putting other elements into a structure from the Materials Project or the Crystallography Open Database and relaxing it with the learned potential PET-OMat"}, "values": {"band_gap_eV": 0.69, "gap_type": "indirect", "valence_top_at": "Γ", "conduction_bottom_at": "near k = (0.29, 0.29, 0)", "least_direct_gap_eV": 1.47, "least_direct_gap_at": "Γ", "band_gap_with_spin_orbit_eV": 0.65, "least_direct_gap_with_spin_orbit_eV": 1.41}, "ground_state": {"method": "r²SCAN+rVV10", "program": "our DFT code", "energy_above_hull_meV_per_atom": 0, "band_gap_eV": 0.35, "band_gap_with_spin_orbit_eV": 0.31, "magnetic_order_without_4f_moments": "none"}, "notes_on_the_results": {"notes": ["The gap with spin–orbit coupling is HSE06's, less the 0.04 eV that the coupling takes from the gap in VASP's r²SCAN on this structure. That is only an estimate. The least direct gap with it is estimated in the same way. The coupling can't be added in our DFT code, since our PAW files with 4f electrons in the core are only scalar-relativistic."]}, "run_times": {"this_property": ["Our DFT code, HSE06 single point with band energies (12 atoms, 32 k-points, bands at 1 k-point): 72 s on 16 vCPUs (AMD EPYC)."]}}